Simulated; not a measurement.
{"formula": "C8H11NO2S", "space_group": "P-1", "property": "orbital make-up of the electronic states", "method": {"name": "r²SCAN+rVV10, with Löwdin's projections of the states", "program": "our DFT code", "known_error": "In our tests on 61 crystals, our DFT code and VASP agreed within 0.05 eV on a centre and 1 point on a share nine times in ten, but another choice of orbitals often changes a share by 10 to 60% of itself, and typically moves a centre by 0.1 eV, or by 0.3 for an early metal's d and 0.7 for a metal's p."}, "notes": ["Our DFT code projects the states on free atoms' orbitals, made orthogonal by Löwdin's method, and our own script averages over energy, so counts and shares are approximate.", "A shell's centre is the mean energy of the middle 80% of its filled states, over all its element's atoms, and its marks are the means around their 10% and 90% points. Its count includes its share of the bonds, so a formally empty shell has one too.", "Energies are from the valence-band top, and states are counted down to −12 eV. A shell may have gaps between its marks, so its centre is a mean and needn't be a level. Weight in a distant band can pull a mark far out, and the centre too.", "The shares of the highest filled and the lowest empty state are means over any states that are degenerate with them. Those within 0.3 eV can differ, since a flatter band nearby can outweigh that state.", "The rest of the states lies in shells that aren't named, such as most elements' outer s, or in no orbital, as between the atoms.", "The remaining notes are on the crystal's structure and ground state.", "In a crystal of molecules, the gap in r²SCAN+rVV10 was typically 35 to 45% narrower than by G₀W₀ in our tests."], "caution": "Some of these results are doubtful; see the notes after them.", "structure": {"cell": {"a": 5.694, "b": 9.058, "c": 8.611, "alpha": 82.34, "beta": 88.02, "gamma": 70.18}, "sites": [["C", "2i", 0.0555, 0.0671, 0.1721], ["C", "2i", 0.1116, 0.8253, 0.3499], ["C", "2i", 0.1586, 0.1663, 0.055], ["C", "2i", 0.1374, 0.1192, 0.6074], ["C", "2i", 0.2052, 0.9174, 0.2402], ["C", "2i", 0.1959, 0.8792, 0.7838], ["C", "2i", 0.2678, 0.4969, 0.7292], ["C", "2i", 0.2916, 0.9719, 0.6754], ["H", "2i", 0.0756, 0.1828, 0.9384], ["H", "2i", 0.1094, 0.5888, 0.668], ["H", "2i", 0.1235, 0.284, 0.0887], ["H", "2i", 0.2106, 0.452, 0.8427], ["H", "2i", 0.2327, 0.7104, 0.4023], ["H", "2i", 0.2134, 0.191, 0.5235], ["H", "2i", 0.3479, 0.4029, 0.6564], ["H", "2i", 0.3598, 0.111, 0.046], ["H", "2i", 0.4, 0.8741, 0.2069], ["H", "2i", 0.313, 0.6916, 0.9664], ["H", "2i", 0.4873, 0.9282, 0.6462], ["O", "2i", 0.3136, 0.5302, 0.1336], ["O", "2i", 0.4244, 0.36, 0.388], ["N", "2i", 0.3599, 0.7317, 0.8573], ["S", "2i", 0.4973, 0.5815, 0.7612]], "relaxed_in": "r²SCAN+rVV10", "starting_structure": "a measured one from the Crystallography Open Database"}, "values": {"filled_shells": {"C 2p": {"electrons_per_atom": 2.9, "centre_eV": -4.55, "lower_mark_eV": -8.5, "upper_mark_eV": -0.9}, "H 1s": {"electrons_per_atom": 0.6, "centre_eV": -5.46, "lower_mark_eV": -9.2, "upper_mark_eV": -2.9}, "O 2p": {"electrons_per_atom": 4.8, "centre_eV": -3.77, "lower_mark_eV": -7.4, "upper_mark_eV": -2.2}, "N 2p": {"electrons_per_atom": 3.9, "centre_eV": -5.28, "lower_mark_eV": -10.3, "upper_mark_eV": -1.0}, "S 3p": {"electrons_per_atom": 1.4, "centre_eV": -7.33, "lower_mark_eV": -9.4, "upper_mark_eV": -4.8}}, "shares_within_0.3_eV_of_the_valence_band_top_percent": {"C 2p": 75, "N 2p": 18, "H 1s": 2, "S 3p": 1, "O 2p": 1, "the rest": 3}, "shares_within_0.3_eV_of_the_conduction_band_bottom_percent": {"C 2p": 85, "H 1s": 3, "S 3p": 2, "N 2p": 1, "O 2p": 1, "the rest": 9}, "shares_of_the_highest_filled_state_percent": {"C 2p": 74, "N 2p": 18, "H 1s": 3, "S 3p": 1, "O 2p": 1, "the rest": 3}, "shares_of_the_lowest_empty_state_percent": {"C 2p": 87, "S 3p": 2, "O 2p": 1, "N 2p": 1, "H 1s": 1, "the rest": 9}}, "ground_state": {"method": "r²SCAN+rVV10", "program": "our DFT code", "energy_above_hull_meV_per_atom": 178, "magnetic_order": "none"}, "notes_on_the_results": {"notes": ["What a shell has below the lowest energy that is counted, as in the 2s bands of N, O and F, is left out, so its count can be short. That limit may run through a band here, so the marks and centres of N 2p may depend on it.", "The remaining notes are on the crystal's structure and ground state.", "The crystal's relaxation moved far from the starting structure.", "Its volume ends 8% smaller and its cell's c ends 7% shorter than in the measured structure from which it began. The calculation leaves out thermal and zero-point expansion."]}, "run_times": {"this_property": ["Our DFT code, r²SCAN+rVV10 single point with density of states (46 atoms, 45 k-points, 490-point k-mesh for the density of states): 91 s on 16 vCPUs (AMD EPYC)."]}}